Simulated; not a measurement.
{"formula": "CoInTiSe3", "space_group": "P2_1/m", "property": "refractive index and optical absorption", "method": {"name": "r²SCAN by independent particles, moved to HSE06's gap, without excitons, local fields, phonons or spin–orbit coupling", "program": "dft", "known_error": "We have no test on magnets, and in our tests on 54 other crystals with direct gaps over 1.2 eV, it missed the refractive index measured below the gap by 3% on average."}, "notes": ["In a magnet one shift for all transitions is crude, and those within an ion's own shell, which colour many such crystals, are missing. Its magnetic order, with its orbitals, has less symmetry than the given structure, and so adds to any difference between polarisations. Domains, or warmth, would average that part out.", "Spin–orbit coupling, which is left out, may change the gap and this spectrum.", "HSE06 can open a false gap in a magnetic chalcogenide, pnictide or intermetallic compound of V, Cr, Fe, Co or Ni that is really a metal, or make a real gap far too wide: in one of our tests three times the measured one.", "The onsets share the error of HSE06's gap. In our tests on 44 magnetic insulators of 3d metals, HSE06 missed the measured gap, mostly an edge of absorption, by 0.7 eV on average, and was usually too wide.", "The remaining notes are on the crystal's structure and ground state.", "r²SCAN's large moments can open a gap in a chalcogenide or pnictide of Fe, Co or Ni that is really a metal, as FeSe is, though a real gap may also be over twice as wide.", "r²SCAN can choose the wrong magnetic order, or give one to a crystal that really has none.", "r²SCAN puts the magnetic metals Cr, Fe and Co too low in energy beside many of their compounds, so this crystal's energy above the hull may be too high."], "caution": "The crystal's structure or ground state is in some doubt; see the notes after the results.", "structure": {"cell": {"a": 8.053, "b": 3.647, "c": 10.291, "beta": 114.52}, "sites": [["Co", "2e", 0.0723, 0.25, 0.112], ["In", "2e", 0.3124, 0.25, 0.7784], ["Ti", "2e", 0.7116, 0.25, 0.6719], ["Se", "2e", 0.0756, 0.25, 0.3424], ["Se", "2e", 0.5496, 0.25, 0.3849], ["Se", "2e", 0.7579, 0.25, 0.9284]], "relaxed_in": "r²SCAN", "starting_structure": "a calculated one from the Alexandria database"}, "values": {"refractive_index_at_long_wavelengths": 3.72, "electronic_permittivity": 13.8, "refractive_index_at_589_nm": 3.81, "refractive_index_at_589_nm_by_polarisation": {"at 40° from c": 3.69, "at 22° from a": 3.86, "at 17° from b": 3.99}, "birefringence_at_long_wavelengths": 0.444, "birefringence_at_589_nm": 0.301, "abbe_number": null, "onset_of_direct_absorption_at_1_per_μm_eV": 1.04, "onset_above_band_gap_eV": 0.05, "onset_of_direct_absorption_at_10_per_μm_eV": 1.22, "direct_absorption_at_589_nm_per_μm": 33, "efficiency_of_an_ideal_solar_cell_0.5_μm_thick_by_direct_absorption_percent": 29.9}, "ground_state": {"method": "r²SCAN", "program": "dft", "energy_above_hull_meV_per_atom": 94, "magnetic_order": "antiferromagnetic"}, "notes_on_the_results": {"notes": ["Every transition is moved up by 0.45 eV, which makes the least direct gap 1.02 eV, as in HSE06. The band gap in HSE06 is 1.00 eV, and without phonons nothing is absorbed between the two.", "The transition across r²SCAN's least direct gap is weak: its Kane energy 2|p|²/m is 0.11 eV, as a mean over polarisations. The first transition at that point whose mean Kane energy is 1 eV or more lies 1.70 eV higher.", "Some polarisation reaches 1 per μm at 1.02 eV, and at 1.16 eV all of them do, a spread of 0.14 eV. The first polarisation lies perpendicular to the ab plane and the last at 5° from b, 89° apart.", "Up to 8 eV, the mean ε₂, smoothed by 0.1 eV, has a peak of 13 at 2.8 eV.", "Light of 589 nm lies above the direct gap, so the index there is the real part of a complex one, which we haven't tested and which can change fast with the wavelength. The mean index doesn't rise from 656 nm to 486, where it is 4.10 and 3.62, so it has no Abbe number.", "Sunlight (AM1.5G) offers 48.4 mA/cm² above the band gap of 1.00 eV, of which a film 500 nm thick on a mirror, with no reflection at its front, absorbs 46.0. With only the radiative loss of a perfect absorber with that gap, a film's efficiency would be 29.9%.", "The remaining notes are on the crystal's structure and ground state.", "The crystal's relaxation moved far from the starting structure.", "In its magnetic order, a distortion shifts atoms by up to 0.02 Å, which is averaged out in the structure that is given."]}, "run_times": {"this_property": ["HSE06 single point with band energies, 2 runs (48 atoms, 4 k-points, bands at 3 k-points, spin-polarised): 2.3 to 2.5 min each on 32 vCPUs (AMD EPYC).", "PBEsol+U single point, 2 runs (48 atoms, 4 k-points, spin-polarised): 35 to 44 s each on 4 vCPUs (AMD EPYC).", "PBEsol+U search for the lowest filling of the orbitals (48 atoms, 4 k-points, spin-polarised, light settings): 5.2 min on 16 vCPUs (AMD EPYC).", "r²SCAN single point with independent-particle optics (48 atoms, 36 k-points, 643 bands, k·p interpolation between the k-points, spin-polarised): 11 min on 16 vCPUs (AMD EPYC).", "r²SCAN single point with independent-particle optics (48 atoms, 36 k-points, 1 k-point for the optics, 149 empty bands, spin-polarised): 7.7 min on 16 vCPUs (AMD EPYC).", "Together these used 9.0 vCPU-hours."]}}